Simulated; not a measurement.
{"formula": "C10H8Cl4CuN2", "space_group": "P-1", "property": "orbital make-up of the electronic states", "method": {"name": "r²SCAN+rVV10, with Löwdin's projections of the states", "program": "our DFT code", "known_error": "In our tests on 61 crystals, our DFT code and VASP agreed within 0.05 eV on a centre and 1 point on a share nine times in ten, but another choice of orbitals often changes a share by 10 to 60% of itself, and typically moves a centre by 0.1 eV, or by 0.3 for an early metal's d and 0.7 for a metal's p."}, "notes": ["Our DFT code projects the states on free atoms' orbitals, made orthogonal by Löwdin's method, and our own script averages over energy, so counts and shares are approximate.", "A shell's centre is the mean energy of the middle 80% of its filled states, over all its element's atoms, and its marks are the means around their 10% and 90% points. Its count includes its share of the bonds, so a formally empty shell has one too.", "Energies are from the valence-band top, and states are counted down to −12 eV. A shell may have gaps between its marks, so its centre is a mean and needn't be a level. Weight in a distant band can pull a mark far out, and the centre too.", "The shares of the highest filled and the lowest empty state are means over any states that are degenerate with them. Those within 0.3 eV can differ, since a flatter band nearby can outweigh that state.", "The rest of the states lies in shells that aren't named, such as most elements' outer s, or in no orbital, as between the atoms. Most metals' empty p shells aren't projected on, so their neighbours' counts and shares take in part of that weight.", "The remaining notes are on the crystal's structure and ground state.", "r²SCAN binds monovalent Cu in halides too weakly against divalent Cu and the metal, by 0.3 to 0.5 eV for each Cu atom in our tests against measurement. So it makes the real CuCl, CuBr and CuI unstable, and halides with less Cu too stable.", "Without a U, the gap in r²SCAN+rVV10 of a compound with moments on an open d shell can be several times too narrow.", "r²SCAN+rVV10 can choose the wrong magnetic order, or give one to a crystal that really has none."], "caution": "Some of these results are doubtful; see the notes after them.", "values": {"filled_shells": {"N 2p": {"electrons_per_atom": 3.6, "centre_eV": -5.51, "lower_mark_eV": -10.8, "upper_mark_eV": -2.0}, "H 1s": {"electrons_per_atom": 0.7, "centre_eV": -6.31, "lower_mark_eV": -10.4, "upper_mark_eV": -3.7}, "Cu 3d": {"electrons_per_atom": 9.3, "centre_eV": -2.15, "lower_mark_eV": -3.9, "upper_mark_eV": -0.7}, "C 2p": {"electrons_per_atom": 2.7, "centre_eV": -5.49, "lower_mark_eV": -10.2, "upper_mark_eV": -1.7}, "Cl 3p": {"electrons_per_atom": 5.3, "centre_eV": -2.46, "lower_mark_eV": -5.7, "upper_mark_eV": -0.7}}, "shares_within_0.3_eV_of_the_valence_band_top_percent": {"Cl 3p": 45, "Cu 3d": 28, "N 2p": 15, "C 2p": 4, "H 1s": 1, "the rest": 7}, "shares_within_0.3_eV_of_the_conduction_band_bottom_percent": {"Cu 3d": 53, "Cl 3p": 26, "N 2p": 11, "C 2p": 2, "H 1s": 1, "the rest": 7}, "shares_of_the_highest_filled_state_percent": {"Cl 3p": 45, "Cu 3d": 28, "N 2p": 16, "C 2p": 3, "H 1s": 1, "the rest": 6}, "shares_of_the_lowest_empty_state_percent": {"Cu 3d": 53, "Cl 3p": 25, "N 2p": 11, "C 2p": 3, "H 1s": 1, "the rest": 7}}, "structure": {"cell": {"a": 8.31, "b": 8.477, "c": 10.248, "alpha": 74.99, "beta": 69.53, "gamma": 68.45}, "sites": [["N", "2i", 0.0914, 0.0039, 0.2429], ["N", "2i", 0.1855, 0.2526, 0.8249], ["H", "2i", 0.0321, 0.3213, 0.412], ["H", "2i", 0.0456, 0.2796, 0.0312], ["H", "2i", 0.2144, 0.462, 0.0491], ["H", "2i", 0.3277, 0.8659, 0.1171], ["H", "2i", 0.3598, 0.2664, 0.2824], ["H", "2i", 0.4604, 0.5259, 0.8379], ["H", "2i", 0.5137, 0.0289, 0.138], ["H", "2i", 0.4733, 0.5923, 0.3806], ["Cu", "2i", 0.0357, 0.1226, 0.8075], ["C", "2i", 0.0127, 0.1257, 0.3256], ["C", "2i", 0.1031, 0.2237, 0.3438], ["C", "2i", 0.1525, 0.3134, 0.9434], ["C", "2i", 0.2469, 0.4134, 0.952], ["C", "2i", 0.2697, 0.9685, 0.1799], ["C", "2i", 0.2854, 0.19, 0.2736], ["C", "2i", 0.3153, 0.2898, 0.7129], ["C", "2i", 0.3709, 0.0586, 0.1923], ["C", "2i", 0.3824, 0.4499, 0.8345], ["C", "2i", 0.4189, 0.3863, 0.712], ["Cl", "2i", 0.1359, 0.6272, 0.2868], ["Cl", "2i", 0.2015, 0.8698, 0.912], ["Cl", "2i", 0.2118, 0.8421, 0.5838], ["Cl", "2i", 0.3538, 0.2061, 0.5648]], "relaxed_in": "r²SCAN+rVV10", "starting_structure": "a measured one from the Crystallography Open Database"}, "ground_state": {"method": "r²SCAN+rVV10", "program": "our DFT code", "energy_above_hull_meV_per_atom": 295, "magnetic_order": "antiferromagnetic"}, "notes_on_the_results": {"notes": ["What a shell has below the lowest energy that is counted, as in the 2s bands of N, O and F, is left out, so its count can be short. That limit may run through a band here, so the marks and centres of N 2p, H 1s and C 2p may depend on it.", "The remaining notes are on the crystal's structure and ground state.", "Its volume ends 6% smaller than in the measured structure from which it began. The calculation leaves out thermal and zero-point expansion."]}, "run_times": {"this_property": ["Our DFT code, r²SCAN+rVV10 single point with density of states (50 atoms, 48 k-points, 336-point k-mesh for the density of states, spin-polarised): 14 min on 16 vCPUs (Intel Xeon)."]}}